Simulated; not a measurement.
{"formula": "CdPtPuO6", "space_group": "P-31c", "property": "orbital make-up of the electronic states", "method": {"name": "r²SCAN, with Löwdin's projections of the states", "program": "our DFT code", "known_error": "In our tests on 61 crystals, our DFT code and VASP agreed within 0.05 eV on a centre and 1 point on a share nine times in ten, but another choice of orbitals often changes a share by 10 to 60% of itself, and typically moves a centre by 0.1 eV, or by 0.3 for an early metal's d and 0.7 for a metal's p."}, "notes": ["Our DFT code projects the states on free atoms' orbitals, made orthogonal by Löwdin's method, and our own script averages over energy, so counts and shares are approximate.", "A shell's centre is the mean energy of the middle 80% of its filled states, over all its element's atoms, and its marks are the means around their 10% and 90% points. Its count includes its share of the bonds, so a formally empty shell has one too.", "What a shell has below the lowest energy that is counted, as in the 2s bands of N, O and F, is left out, so its count can be short.", "In our tests against measurement (in arXiv:1505.05245 and arXiv:2007.11150), r²SCAN put the d states of Zn and Cd 1.6 to 3.2 eV too high.", "Energies are from the valence-band top, and states are counted down to −12 eV, or −17 for Cd 4d. A shell may have gaps between its marks, so its centre is a mean and needn't be a level. Weight in a distant band can pull a mark far out, and the centre too.", "In reality the 5f states of Pu are much changed by spin–orbit coupling and by correlation, which are left out, so their figures are only a rough guide.", "The shares of the highest filled and the lowest empty state are means over any states that are degenerate with them. Those within 0.3 eV can differ, since a flatter band nearby can outweigh that state.", "The rest of the states lies in shells that aren't named, such as most elements' outer s, or in no orbital, as between the atoms. Most metals' empty p shells aren't projected on, so their neighbours' counts and shares take in part of that weight.", "The d shell of Pu is wide enough to take in part of the neighbours' states, so its weight in the filled states can be too high.", "These states are calculated without spin–orbit coupling, which would split Pt 5d, and could mix or swap the make-up of the band edges.", "The remaining notes are on the crystal's structure and ground state.", "A partly filled 5f shell has several states in r²SCAN, and a calculation can end in one that is up to 0.1 eV per atom above the lowest, with another gap and another ranking of the magnetic orders.", "r²SCAN puts the filled 5f levels of plutonium too high and the empty ones too low, so the real gap may be much wider than r²SCAN's, as it was by 1.5 to 2 eV in our tests of three dioxides.", "The ground state's two gaps alone don't show whether spin–orbit coupling has inverted the bands.", "With spin–orbit coupling a gap in r²SCAN is usually too narrow, unless the bands are inverted, so it needn't be nearer the real one than the gap without.", "r²SCAN can choose the wrong magnetic order, or give one to a crystal that really has none."], "caution": "The crystal's structure or ground state is in some doubt; see the notes after the results.", "values": {"filled_shells": {"Cd 4d": {"electrons_per_atom": 9.9, "centre_eV": -6.97, "lower_mark_eV": -7.6, "upper_mark_eV": -4.9}, "Pt 5d": {"electrons_per_atom": 7.5, "centre_eV": -4.28, "lower_mark_eV": -6.6, "upper_mark_eV": -0.7}, "Pu 6d": {"electrons_per_atom": 1.5, "centre_eV": -4.54, "lower_mark_eV": -6.8, "upper_mark_eV": -2.1}, "Pu 5f": {"electrons_per_atom": 4.8, "centre_eV": -1.92, "lower_mark_eV": -4.2, "upper_mark_eV": -0.3}, "O 2p": {"electrons_per_atom": 4.7, "centre_eV": -3.42, "lower_mark_eV": -6.4, "upper_mark_eV": -1.1}}, "shares_within_0.3_eV_of_the_valence_band_top_percent": {"Pu 5f": 52, "O 2p": 34, "Pt 5d": 10, "Cd 4d": 1, "Pu 6d": 1, "the rest": 3}, "shares_within_0.3_eV_of_the_conduction_band_bottom_percent": {"Pu 5f": 76, "O 2p": 18, "Pt 5d": 3, "the rest": 2}, "shares_of_the_highest_filled_state_percent": {"O 2p": 45, "Pu 5f": 42, "Pt 5d": 9, "Cd 4d": 2, "the rest": 2}, "shares_of_the_lowest_empty_state_percent": {"Pu 5f": 74, "O 2p": 18, "Pt 5d": 4, "the rest": 3}}, "structure": {"cell": {"a": 5.288, "c": 9.832}, "sites": [["Cd", "2b", 0, 0, 0], ["Pt", "2c", "1/3", "2/3", 0.25], ["Pu", "2d", "2/3", "1/3", 0.25], ["O", "12i", 0.0105, 0.3565, 0.1367]], "relaxed_in": "r²SCAN", "starting_structure": "a calculated one from the Alexandria database"}, "ground_state": {"method": "r²SCAN", "program": "our DFT code", "energy_above_hull_meV_per_atom": 84, "magnetic_order": "antiferromagnetic"}, "notes_on_the_results": {"notes": ["The remaining notes are on the crystal's structure and ground state.", "The ground state's moments on plutonium are the spins alone, without the orbital moments that spin–orbit coupling brings. The real moments on plutonium, and their order, may be quite different, or they may vanish."]}, "run_times": {"this_property": ["Our DFT code, r²SCAN single point with density of states, 2 runs (18 atoms, 147 k-points, 864-point k-mesh for the density of states, spin-polarised): 2.2 to 2.5 min each on 16 vCPUs (Intel Xeon)."]}}